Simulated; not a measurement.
{"formula": "UO2(IO3)2", "space_group": "P2_1/c", "property": "electronic permittivity and Born charges", "method": {"name": "HSE06 perturbation theory, with the ions held, on the structure from r²SCAN", "program": "dft", "known_error": "In our tests of HSE06 on 19 crystals without moments, the electronic permittivity was typically 2% from the measured one, and at worst 35% too low, but no tested crystal had Pa or a heavier actinide."}, "notes": ["The indices and the reflectance, at normal incidence, hold well below the gap and above the vibrations, and the polarisability is by Clausius and Mossotti's relation. A single permittivity is a mean over directions, and the single index and the reflectance follow from the mean electronic permittivity. The principal indices are listed lowest first, and the birefringence is their spread.", "Tensors have x along a and y in the plane of a and b, and a Born tensor is that of the atom at its site's listed position, with a row for each direction of the field. An element's sites are numbered in the structure's order.", "The structure's stability wasn't tested in HSE06.", "The values leave out spin–orbit coupling.", "The remaining notes are on the crystal's structure and ground state.", "Where empty 5f levels set the gap, that in r²SCAN can be far narrower than a hybrid functional's, and we haven't tested it against measurement.", "With spin–orbit coupling a gap in r²SCAN is usually too narrow, so it needn't be nearer the real one than the gap without."], "caution": "Some of these results are doubtful; see the notes after them.", "structure": {"cell": {"a": 4.247, "b": 16.581, "c": 5.731, "beta": 117.58}, "sites": [["U", "2a", 0, 0, 0], ["I", "4e", 0.4011, 0.162, 0.7202], ["O", "4e", 0.1635, 0.6306, 0.7439], ["O", "4e", 0.1816, 0.0554, 0.3013], ["O", "4e", 0.4214, 0.0642, 0.8883], ["O", "4e", 0.4443, 0.7261, 0.4964]], "relaxed_in": "r²SCAN", "starting_structure": "a measured one from the Crystallography Open Database"}, "values": {"electronic_permittivity": 3.81, "refractive_index": 1.95, "principal_refractive_indices": [1.795, 2.018, 2.037], "birefringence": 0.242, "reflectance_below_the_gap": 0.104, "electronic_polarisability_Å3_per_formula_unit": 20.7, "electronic_permittivity_tensor": [[3.96, 0, -0.28], [0, 4.15, 0], [-0.28, 0, 3.33]], "born_charges_e": [{"site": "U", "mean": 5.7, "tensor": [[5.39, -0.42, 0.13], [0.12, 6.11, 0.16], [-0.09, 0.42, 5.61]]}, {"site": "I", "mean": 4.73, "tensor": [[5.0, 0.36, -0.9], [0.46, 5.47, -0.03], [-0.69, -0.41, 3.73]]}, {"site": "O1", "mean": -2.03, "tensor": [[-3.26, -0.57, -0.34], [-0.34, -1.85, -0.54], [0.29, -0.35, -0.96]]}, {"site": "O2", "mean": -1.58, "tensor": [[-0.59, 0.08, 0.05], [0.06, -1.49, -1.3], [0.06, -1.34, -2.67]]}, {"site": "O3", "mean": -2.2, "tensor": [[-2.74, -0.56, 0.38], [-0.19, -2.78, 1.23], [0.08, 0.68, -1.07]]}, {"site": "O4", "mean": -1.78, "tensor": [[-1.09, -0.68, 0.75], [-0.47, -2.4, 1.73], [0.31, 0.93, -1.84]]}]}, "ground_state": {"method": "r²SCAN", "program": "dft", "energy_above_hull_meV_per_atom": 0, "magnetic_order": "none"}, "notes_on_the_results": {"notes": ["The field's k-mesh was a little too coarse. So HSE06's response is corrected by two thirds of the change that r²SCAN shows from that mesh to a converged one, since HSE06's electronic permittivity changed by about that share in our tests. Uncorrected, the mean electronic permittivity is 3.79."]}, "run_times": {"this_property": ["HSE06 single point (22 atoms, 16 k-points): 55 s on 16 vCPUs (AMD EPYC).", "HSE06 DFPT permittivity and Born charges with their ground state (22 atoms, 16 k-points): 12 min on 32 vCPUs (Intel Xeon).", "r²SCAN DFPT permittivity and Born charges with their ground state, 2 runs (22 atoms): 49 s (16 k-points) and 6.1 min (40 k-points, 96-point k-mesh for the field's response in a reduced basis) on 16 vCPUs.", "Together these used 8.2 vCPU-hours."]}}